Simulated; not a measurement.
{"formula": "CaPtH3", "space_group": "C2/c", "property": "effective masses", "method": {"name": "r²SCAN without spin–orbit coupling or phonons, as the bare bands' conductivity masses, averaged over each edge's carriers at 300 K", "program": "The DFT code and BoltzTraP2 26.3.1", "known_error": "In our tests against HSE06 with spin–orbit coupling, r²SCAN's mean masses were 8% off for the electrons of 12 semiconductors and 13% off for the holes of nine, which were mostly too light."}, "notes": ["A carrier's mass is the harmonic mean over directions.", "The distance to the next band is the least at one k-point, among the states within 0.1 eV of the edge.", "Spin–orbit coupling on its heavy atoms can change the masses markedly.", "Coordinates of k are in the reciprocal axes of the conventional cell.", "The remaining notes are on the crystal's structure and ground state.", "The gap in r²SCAN is typically 20 to 30% too narrow, by our tests.", "With spin–orbit coupling a gap in r²SCAN is usually too narrow, so it needn't be nearer the real one than the gap without."], "values": {"electron_mass_mₑ": 0.45, "electron_masses_by_direction_mₑ": {"at 7° from a": 1.0, "across that direction": 0.35}, "electron_density_of_states_mass_mₑ": 0.47, "effective_density_of_conduction_states_at_300_K_per_cm3": 8.1e+18, "conduction_bottom_at": "zone-boundary point k = (0, 1, 0)", "distance_to_the_next_conduction_band_eV": 0.24, "hole_mass_mₑ": 0.9, "hole_masses_by_direction_mₑ": {"at 13° from the normal to the ab plane": 0.59, "along b": 0.95, "at 13° from a": 1.8}, "hole_density_of_states_mass_mₑ": 1.5, "effective_density_of_valence_states_at_300_K_per_cm3": 4.5e+19, "valence_top_at": "zone-boundary point k = (0, 1, 0)", "distance_to_the_next_valence_band_eV": 0.2}, "structure": {"cell": {"a": 7.669, "b": 9.667, "c": 6.543, "beta": 110.87}, "sites": [["Ca", "4e", 0, 0.0909, 0.25], ["Ca", "4e", 0, 0.6617, 0.25], ["Pt", "8f", 0.1868, 0.3725, 0.3055], ["H", "8f", 0.0825, 0.1179, 0.6283], ["H", "8f", 0.1744, 0.2503, 0.122], ["H", "8f", 0.1878, 0.4862, 0.4927]], "relaxed_in": "r²SCAN", "starting_structure": "a calculated one from the Alexandria database"}, "ground_state": {"method": "r²SCAN", "program": "dft", "energy_above_hull_meV_per_atom": 0, "magnetic_order": "none"}, "run_times": {"this_property": ["r²SCAN single point with band energies, 6 runs (20 atoms, 45 k-points): from 6 s (bands at 52 k-points) to 18 s (bands at 320 k-points) on 16 vCPUs, summing to 77 s.", "BoltzTraP2, band interpolation and Boltzmann transport (20 atoms, 5 bands, 630 irreducible k-points): 28 s on 4 vCPUs (Intel Xeon).", "Together these used 22 vCPU-minutes."]}}